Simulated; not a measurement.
{"property": "hyperfine couplings of a paramagnetic defect, as ESR and ENDOR would see them", "host": "3C-SiC", "formula": "SiC", "defect": "a vacancy of Si next to an interstitial H", "symbol": "v_Si–H_i", "charge": 0, "spin_S": "3/2", "method": "Every coupling is calculated by DFT, and not measured, in the plane-wave PAW program VASP 6.6.1 (a patched build), with the tensors as in Szász, Hornos, Marsman and Gali (Phys. Rev. B 88, 075202). Each is under its method's name: the screened hybrid HSE06; DD-PBE0, an unscreened hybrid with a share of 1/ε∞ = 0.153 of exact exchange (with ε∞ from r²SCAN in our DFT code); the meta-GGA r²SCAN; or the GGA PBEsol. With less exact exchange a trapped carrier tends to spread further. The cell has 216 sites, on r²SCAN's lattice from our DFT code, with the Γ point alone, a cutoff of 400 eV and the PAW files C, H and Si_GW. The starting structure and the spin came from an earlier search over sites, shapes and spins, in r²SCAN and HSE06 in our DFT code. HSE06 relaxed it at that spin, aiming at forces under 0.05 eV/Å. Each method was then made self-consistent at that one structure and spin, from HSE06's orbitals. The contact term includes VASP's perturbative term for the core's polarisation at C, which VASP finds with a GGA's potential in every method. It leaves out the frozen core's polarisation at Si. The calculation is scalar-relativistic, with no spin–orbit coupling, and so has no g shift and no orbital term. It has no vibrations either. Nuclear spins, moments and abundances are from EasySpin's table, after Stone (IAEA INDC(NDS)-0658 and 0650).", "lab_check": "For nuclei other than transition-metal guests' own, the method passed its check against 73 measured couplings of 45 centres: HSE06's median error in a coupling's size was 7%, with 65 within 30%. DD-PBE0's was 7%, r²SCAN's 10% and PBEsol's 19%. HSE06's median error in 16 measured quadrupole couplings' sizes was 8%, and 58 of 71 centres had the point group of their source's model. Signs weren't checked, and many of the measured values were read from abstracts or from others' tables. Another 8 measured centres have no finished calculation.", "known_error": "In tests in HSE06 on a few centres, the largest coupling of the atom with the most spin changed by up to 7% in a cell twice as large (5 centres, in SiC, AlN, Si₃N₄ and HfO₂), by up to 3% with a higher cutoff and finer grids (9 centres), and by under 1% when relaxed further (10). In the first two of those tests, weaker couplings changed by up to 11% and 6%. All of those were at the Γ point. For five more centres in smaller cells of InGaZnO₄, In₂O₃ and ZnO, three of them at a mean-value point, the higher cutoff and finer grids changed none by over 4%. In narrower gaps the spin reaches further, and the errors are larger: for Se⁺ in Si, in PBEsol, 512 sites on a mesh changed the nearest Si's coupling by about 20%, and a weaker one by over a factor of two. Each PAW file was tested on a few small radicals or free ions, against all-electron X2C in PySCF in the same functional, with the coupling's operator by our own code. Each isotope below has VASP's error in a for the worst test with s-like spin, and for the worst with pure p or d spin, whose a comes from polarisation alone, where there was such a test. Those errors are percentages of the all-electron HSE06 value, and a positive one lies on the side away from zero. With p or d spin, much of r²SCAN's and PBEsol's difference from HSE06 in a is this error in the core's treatment, so b and the atoms' spins compare the functionals more fairly. The field gradients weren't tested in that way. Quadrupole couplings of B, Zn, Ga, Ge and In may be somewhat off. Searching 61 defects again, with three times the random moves, found a lower state at 7 of their 183 stable charges (4%).", "definitions": "Couplings are for H = S·A·I, with the state's whole spin S, and include the sign of the isotope's magnetic moment. The isotropic part a is the contact term. The axial part b is half of the dipolar principal value of largest size, so an axial tensor has a + 2b along its axis and a − b across it. At g = 2, 28.0 MHz splits a line by 1 mT. Vzz is the electric field gradient's principal value of largest size, and η is |Vxx − Vyy|/|Vzz|. In the methods other than HSE06, b and Vzz are from the principal values whose axes lie nearest to HSE06's. An atom's spin is the net spin, in electrons, of all the space that is nearer to it than to any other atom, so a vacancy's is shared among its neighbours. The parts by angular momentum are those within its PAW sphere, which misses much of a diffuse orbital and can take in some of a neighbour's. Places are in Å from the defect's middle. They and the axes are in the Cartesian frame of the primitive cell below. A small v is a vacancy.", "notes": ["The search's lowest state has opposed spins, whose couplings one determinant can't give, so the state with those spins parallel is given by our choice.", "Another state, with Sz = 1/2, was relaxed too, and in HSE06 lies 0.14 eV below this one, so this isn't HSE06's ground state. That one has opposed spins, and so is a mixture of spin states, whose own energies usually lie further apart.", "No mesh was run in this host to show the one k-point's error. In most centres in 4H-SiC a mesh moves some shell's coupling by over a tenth in PBEsol, so some here are probably as rough."], "structure_in_HSE06": {"in_words": "One H lies between the sites, with 1 C at 1.10 Å. A 4-fold site of Si is empty, 0.86 Å from the H.", "atoms_as_element_x_y_z_spin": ["H 0.25 0.25 0.25 0.10", "C 0.89 0.89 0.89 0.04", "C 0.98 -1.47 -1.47 0.74", "C -1.47 0.98 -1.47 0.74", "C -1.47 -1.47 0.98 0.74", "Si -0.25 1.94 1.94 0.00", "Si 1.94 -0.25 1.94 0.00", "Si 1.94 1.94 -0.25 0.00"]}, "spin_on_all_atoms_by_element": {"HSE06": {"C": 2.76, "H": 0.1, "Si": 0.15}, "DD-PBE0": {"C": 2.74, "H": 0.1, "Si": 0.17}, "r²SCAN": {"C": 2.79, "H": 0.09, "Si": 0.12}, "PBEsol": {"C": 2.69, "H": 0.09, "Si": 0.22}}, "isotopes": {"¹H": {"I": "1/2", "γ/2π_MHz/T": 42.577, "natural_abundance_percent": 99.9885, "tests_on_radicals": {"with s-like spin": {"all_electron_a_in_HSE06_MHz": 1440, "VASP's_error_percent": {"HSE06": 0, "r²SCAN": 1, "PBEsol": 0}}}}, "¹³C": {"I": "1/2", "γ/2π_MHz/T": 10.708, "natural_abundance_percent": 1.07, "tests_on_radicals": {"with s-like spin": {"all_electron_a_in_HSE06_MHz": 288, "VASP's_error_percent": {"HSE06": 1, "r²SCAN": 9, "PBEsol": 5}}, "with pure p spin": {"all_electron_a_in_HSE06_MHz": 83.2, "VASP's_error_percent": {"HSE06": 5, "r²SCAN": 40, "PBEsol": 19}}, "VASP's_error_in_b_in_HSE06_percent": 3}}, "²⁹Si": {"I": "1/2", "γ/2π_MHz/T": -8.465, "natural_abundance_percent": 4.6832, "tests_on_radicals": {"with s-like spin": {"all_electron_a_in_HSE06_MHz": -416, "VASP's_error_percent": {"HSE06": 1, "r²SCAN": -5, "PBEsol": 2}}, "with pure p spin": {"all_electron_a_in_HSE06_MHz": -145, "VASP's_error_percent": {"HSE06": 3, "r²SCAN": -15, "PBEsol": 8}}, "VASP's_error_in_b_in_HSE06_percent": -1}}}, "about_the_shells": "No symmetry was imposed on the runs. The approximate point group has those of the crystal's operations that keep the nearby atoms within 0.07 Å (0.2 Å in a flexible network, if its bonds match), and the main spins and their couplings within 15%, in HSE06 or on a mesh if one was run. Spins and tensors are averaged over it, since the supercell and its k-point often have less symmetry than the defect. Where they split like nuclei by more than that, the group found is too low. A shell is the nuclei of one element that lie about as far from the defect's middle and whose principal values match within about 5% of the largest, by symmetry or by chance. Its values are their mean, and its place, neighbours and axis are those of one of them. Only the defect's own atoms, those with the most spin and the most strongly coupled are given, and none that lies nearly as close to the defect's image in the next cell. The values are for one frozen structure, whose spin can be gathered on fewer atoms than ESR finds. A real centre that hops or tunnels between like distortions shows their average, and one on another of the host's sites may differ.", "approximate_point_group": "C3v", "shells": [{"nucleus": "¹H", "count": 1, "role": "the defect's own", "place_Å": "0.25 0.25 0.25", "from_the_nearest_atom_with_the_most_spin_Å": 2.54, "neighbours": "1 C at 1.10 Å", "spin_on_each_atom": {"HSE06": 0.097, "DD-PBE0": 0.096, "r²SCAN": 0.089, "PBEsol": 0.094}, "spin_in_its_sphere_in_HSE06": {"s": 0.003, "p": 0.004}, "isotropic_a_MHz": {"DD-PBE0": 5.04, "r²SCAN": 5.86}, "axial_b_MHz": {"HSE06": 2.75, "DD-PBE0": 2.73, "r²SCAN": 2.9, "PBEsol": 2.61}, "principal_values_in_HSE06_MHz": [9.54, 1.29, 1.29], "axis_of_b_in_HSE06": "0.58 0.58 0.58"}, {"nucleus": "¹³C", "count": 3, "role": "the one with the most spin in HSE06", "place_Å": "-1.47 0.98 -1.47", "neighbours": "3 Si at 1.85 Å", "spin_on_each_atom": {"HSE06": 0.737, "DD-PBE0": 0.717, "r²SCAN": 0.73, "PBEsol": 0.651}, "spin_in_its_sphere_in_HSE06": {"s": 0.027, "p": 0.364}, "isotropic_a_MHz": {"DD-PBE0": 30.8, "r²SCAN": 50.9}, "core's_part_of_a_in_HSE06_MHz": -24.6, "axial_b_MHz": {"HSE06": 21.4, "DD-PBE0": 21.0, "r²SCAN": 21.7, "PBEsol": 18.8}, "principal_values_in_HSE06_MHz": [76.2, 12.1, 11.9], "axis_of_b_in_HSE06": "0.58 -0.57 0.58"}, {"nucleus": "²⁹Si", "count": 3, "place_Å": "-2.44 -2.44 -0.26", "from_the_nearest_atom_with_the_most_spin_Å": 1.85, "neighbours": "4 C at 1.85 to 1.90 Å", "spin_on_each_atom": {"HSE06": 0.01, "DD-PBE0": 0.011, "r²SCAN": 0.006, "PBEsol": 0.015}, "spin_in_its_sphere_in_HSE06": {"s": -0.004, "p": -0.008, "d": 0.012}, "isotropic_a_MHz": {"DD-PBE0": 10.1, "r²SCAN": 11.1}, "axial_b_MHz": {"HSE06": 0.14, "DD-PBE0": 0.12, "r²SCAN": 0.12, "PBEsol": 0.07}, "principal_values_in_HSE06_MHz": [11.3, 10.8], "axis_of_b_in_HSE06": "0.58 0.58 -0.57"}, {"nucleus": "²⁹Si", "count": 6, "place_Å": "1.95 -0.23 -2.44", "from_the_nearest_atom_with_the_most_spin_Å": 1.85, "neighbours": "4 C at 1.85 to 1.89 Å", "spin_on_each_atom": {"HSE06": 0.009, "DD-PBE0": 0.011, "r²SCAN": 0.006, "PBEsol": 0.014}, "spin_in_its_sphere_in_HSE06": {"s": -0.004, "p": -0.009, "d": 0.012}, "isotropic_a_MHz": {"DD-PBE0": 9.97}, "axial_b_MHz": {"HSE06": 0.19, "DD-PBE0": 0.16, "r²SCAN": 0.16, "PBEsol": 0.09}, "principal_values_in_HSE06_MHz": [11.2, 10.7, 10.6], "axis_of_b_in_HSE06": "-0.46 0.47 0.75"}, {"nucleus": "¹³C", "count": 1, "place_Å": "0.89 0.89 0.89", "from_the_nearest_atom_with_the_most_spin_Å": 3.34, "neighbours": "1 H at 1.10 Å and 3 Si at 1.87 Å", "spin_on_each_atom": {"HSE06": 0.04, "DD-PBE0": 0.042, "r²SCAN": 0.045, "PBEsol": 0.047}, "spin_in_its_sphere_in_HSE06": {"s": 0.004, "p": 0.032}, "isotropic_a_MHz": {"DD-PBE0": 5.36, "r²SCAN": 6.52}, "core's_part_of_a_in_HSE06_MHz": -2.09, "axial_b_MHz": {"HSE06": 1.77, "DD-PBE0": 1.81}, "principal_values_in_HSE06_MHz": [9.48, 4.16, 4.16], "axis_of_b_in_HSE06": "0.58 0.58 0.58"}, {"nucleus": "¹³C", "count": 3, "place_Å": "0.84 -3.53 -3.53", "from_the_nearest_atom_with_the_most_spin_Å": 2.91, "neighbours": "4 Si at 1.88 to 1.90 Å", "spin_on_each_atom": {"HSE06": 0.043, "DD-PBE0": 0.045, "r²SCAN": 0.046, "PBEsol": 0.052}, "spin_in_its_sphere_in_HSE06": {"s": 0.003, "p": 0.024}, "isotropic_a_MHz": {"DD-PBE0": 5.8, "r²SCAN": 7.05}, "core's_part_of_a_in_HSE06_MHz": -1.58, "axial_b_MHz": {"HSE06": 1.64, "DD-PBE0": 1.71, "r²SCAN": 1.78, "PBEsol": 1.87}, "principal_values_in_HSE06_MHz": [9.4, 4.5, 4.45], "axis_of_b_in_HSE06": "-0.27 0.68 0.68"}, {"nucleus": "¹³C", "count": 6, "place_Å": "3.03 -1.34 -3.53", "from_the_nearest_atom_with_the_most_spin_Å": 2.91, "neighbours": "4 Si at 1.88 to 1.89 Å", "spin_on_each_atom": {"HSE06": 0.041, "DD-PBE0": 0.043, "r²SCAN": 0.044, "PBEsol": 0.048}, "spin_in_its_sphere_in_HSE06": {"s": 0.003, "p": 0.023}, "isotropic_a_MHz": {"DD-PBE0": 5.73, "r²SCAN": 6.9}, "core's_part_of_a_in_HSE06_MHz": -1.5, "axial_b_MHz": {"HSE06": 1.56, "DD-PBE0": 1.62, "r²SCAN": 1.67, "PBEsol": 1.74}, "principal_values_in_HSE06_MHz": [9.15, 4.49, 4.44], "axis_of_b_in_HSE06": "0.68 -0.28 -0.67"}, {"nucleus": "²⁹Si", "count": 3, "place_Å": "-0.25 -4.61 -4.61", "from_the_nearest_atom_with_the_most_spin_Å": 4.61, "neighbours": "4 C at 1.88 to 1.89 Å", "spin_on_each_atom": {"HSE06": 0.007, "DD-PBE0": 0.007, "r²SCAN": 0.007, "PBEsol": 0.008}, "spin_in_its_sphere_in_HSE06": {"s": 0.001, "p": 0.003, "d": 0.001}, "isotropic_a_MHz": {"DD-PBE0": -1.98, "r²SCAN": -2.22}, "axial_b_MHz": {"HSE06": -0.46, "DD-PBE0": -0.48, "r²SCAN": -0.5, "PBEsol": -0.52}, "principal_values_in_HSE06_MHz": [-2.88, -1.55, -1.48], "axis_of_b_in_HSE06": "0.60 0.57 0.57"}], "zero_field_splitting": {"about": "It's for H = D(Sz² − S(S+1)/3) + E(Sx² − Sy²), and has only the electrons' magnetic dipole interaction, in one spin-polarised determinant. That leaves out spin–orbit coupling, which matters beside heavier atoms, or where two spins share one atom or a diatomic. It isn't corrected for spin contamination, which can change it by tens of per cent. A D or an E under about 150 MHz can be wholly the supercell's, and where E is near D/3, D's sign means little. Unless symmetry makes it zero, a small E beside a large D is rough, and is given only as a bound. It missed its check against 8 measured centres in diamond, SiC and h-BN: HSE06's median error in D's size was 42%, with 6 too large, and PBEsol's was 23%.", "D_MHz": {"HSE06": 1335, "DD-PBE0": 1252, "r²SCAN": 1364, "PBEsol": 1028}, "size_of_E_MHz": {"HSE06": 0, "DD-PBE0": 0, "r²SCAN": 0, "PBEsol": 0}, "axis_in_HSE06": "0.58 0.58 0.58"}, "agreement_between_methods": {"about": "Each is against HSE06. The overlap is 1 − Σ|s − s′|/Σ(|s| + |s′|) over all atoms, and is 1 where their spins are the same. The counts and the mean are over the shells above that have a principal value of 5 MHz or more in HSE06, and the mean is of the changes' sizes, in the principal value whose axis lies nearest to that of HSE06's largest.", "DD-PBE0": {"overlap_of_the_atoms'_spins": 0.98, "shells_with_the_same_sign_of_a": "7 of 7", "same_strongest_shell": true, "mean_change_in_the_largest_principal_value_percent": 6}, "r²SCAN": {"overlap_of_the_atoms'_spins": 0.98, "shells_with_the_same_sign_of_a": "7 of 7", "same_strongest_shell": true, "mean_change_in_the_largest_principal_value_percent": 12}, "PBEsol": {"overlap_of_the_atoms'_spins": 0.91, "shells_with_the_same_sign_of_a": "7 of 7", "same_strongest_shell": true, "mean_change_in_the_largest_principal_value_percent": 21}}, "host_crystal": {"space_group": "F-43m", "primitive_cell_Å": ["2.1783 -2.1783 0.0000", "-2.1783 0.0000 -2.1783", "2.1783 2.1783 0.0000"], "supercell_matrix": [[-3, 0, 3], [-3, 0, -3], [-3, -6, -3]], "nearest_image_Å": 13.1}, "run_times": ["a rough start in PBEsol or PBEsol+U, an HSE06 relaxation, and the couplings in HSE06 and then in the three other methods, in VASP (216 atoms): 6,479 s on 16 vCPUs (Intel Xeon).", "a rough start in PBEsol or PBEsol+U and an HSE06 relaxation of the other state, in VASP (216 atoms): 2,420 s on 16 vCPUs (AMD EPYC)."]}